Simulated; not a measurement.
{"formula": "Ge8Te7Se", "space_group": "R3m", "property": "point defect", "of": {"defect": "V on Ge's site", "site": ["Ge", "3a", 0, 0, 0.4993]}, "method": {"name": "HSE06 supercell at one k-point, with the atoms held where r²SCAN+rVV10 left them after a search in PBEsol, and corrected for its size", "program": "VASP 6.6.1, with our DFT code for the band gap and the permittivities, and pydefect 0.10.1 for the correction", "known_error": "Twelve levels of V to Ni in five semiconductors, none an oxide or halide, lay 0.2 eV too near the valence band on average and up to 0.75."}, "notes": ["Where V has a partly filled d or f shell, its levels are less sure, since its structures and spins are r²SCAN's, and a hybrid too can misplace such a shell.", "Only the nearest neighbours are listed, so longer bonds may be left out."], "caution": "Some of these results are doubtful; see the notes after them.", "structure": {"cell": {"a": 8.284, "c": 21.624}, "sites": [["Ge", "3a", 0, 0, 0], ["Ge", "3a", 0, 0, 0.4993], ["Ge", "9b", 0.1585, 0.8415, 0.8318], ["Ge", "9b", 0.1654, 0.8346, 0.334], ["Te", "3a", 0, 0, 0.2663], ["Te", "9b", 0.1665, 0.8335, 0.0991], ["Te", "9b", 0.1666, 0.8334, 0.5991], ["Se", "3a", 0, 0, 0.7716]], "relaxed_in": "r²SCAN+rVV10", "starting_structure": "an ordered model of a disordered alloy, made by putting other elements into a structure from the Materials Project or the Crystallography Open Database and relaxing it with the learned potential PET-OMat"}, "values": {"host_band_gap_eV": 0.62, "stable_charges": [0], "transition_levels": []}, "ground_state": {"method": "r²SCAN+rVV10", "program": "our DFT code", "energy_above_hull_meV_per_atom": 37, "magnetic_order": "none"}, "notes_on_the_results": {"notes": ["Charges from +3 to −1 were calculated, in a supercell of 64 atoms whose images lie 12.0 Å apart. There, at one mean-value k-point, away from Γ, VASP relaxed 27 defect structures with PBEsol, and then, with r²SCAN+rVV10, the best at each charge that the defect held. A relaxation stops, often at its first step in the second functional, once it is predicted to gain under 4 meV more in the first or 8 meV in the second, and that gain is counted. One that runs out of steps may have up to 50 meV left. The size correction (after Kumagai and Oba) uses a static permittivity of 32 to 88 by axis, from our DFT code's perturbation theory with r²SCAN. That functional gives this crystal a direct gap of only 0.50 eV, so the permittivity is a rough one, from a coarse k-mesh that avoids the points of high symmetry. Of three sites it is on the one that is lowest at a charge of +3, by 0.12 and 0.12 eV in PBEsol. Its other charges were started only there, and on another site its levels may differ. Of the four sites that Ge has, only three were calculated.", "VASP then ran HSE06 on one of the defect's structures and on the perfect cell, with the atoms held. Those are the states that were stable in r²SCAN or might become so, and the hybrid hasn't tested any other charge. The valence-band top is the perfect cell's highest level, moved by r²SCAN's step from its k-point to the true top, and the gap of 0.6 eV is HSE06's by our DFT code. These values leave out spin–orbit coupling, which narrows the ground state's gap by 0.08 eV.", "The defect is neutral at every Fermi level, with no level found in the gap. No positive state was found to be stable in the gap. No negative state was found to be stable in the gap.", "Counting from the valence-band top, the study from r²SCAN+rVV10's energies, in the same gap, has no level in the gap.", "At a charge of 0, with three unpaired electrons and 91% of the atoms' spin on one V, it has 6 Te at 2.82 to 2.99 Å, where Ge had 6 Te at 2.80 to 3.22 Å.", "The remaining notes are on the crystal's structure and ground state.", "In r²SCAN+rVV10, a gap as narrow as this crystal's is often half the real one, or less."]}, "run_times": {"this_property": ["Our DFT code, r²SCAN single point (16 atoms, 3×3×3 k-mesh): 13 s on 4 vCPUs (Intel Xeon 6975P-C).", "Our DFT code, r²SCAN single point (16 atoms, 98 k-points): 8 s on 16 vCPUs (AMD EPYC).", "Our DFT code, r²SCAN single point with band energies (16 atoms, 4×4×4 k-mesh, bands at 51 k-points): 17 s on 16 vCPUs (AMD EPYC).", "Our DFT code, r²SCAN single point with band energies, 4 runs (16 atoms, 4×4×4 k-mesh): from 19 s (bands at 4 k-points) to 55 s (bands at 25 k-points) on 4 vCPUs (Intel Xeon), summing to 2.6 min.", "Our DFT code, HSE06 single point with band energies (16 atoms, 50 k-points, bands at 3 k-points): 10 min on 16 vCPUs (Intel Xeon).", "Our DFT code, r²SCAN DFPT permittivity and Born charges with their ground state (16 atoms, 25 k-points): 45 min on 4 vCPUs (Intel Xeon Platinum 8488C).", "Our DFT code, r²SCAN DFPT Γ-point phonons with their ground state (16 atoms, 25 k-points): 39 min on 16 vCPUs (Intel Xeon).", "pydefect, finite-size charge corrections, 27 runs: 2 to 3 s each on 4 vCPUs, summing to 69 s.", "Its runs, timed or not, include those on the perfect crystal, and the semilocal search for the defect's structures."]}}